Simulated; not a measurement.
{"formula": "Pu5Si3", "space_group": "I4/mcm", "property": "optical response and colour of a metal", "method": {"name": "r²SCAN", "program": "dft", "known_error": "In our tests on 21 metals, its reflectance near 633 nm missed the measured one by 4 percentage points in the median, but by 19 to 28 in copper, TiN and AuAl₂, and in an earlier test by 38 in VN."}, "notes": ["The spectrum is that of independent particles, without local fields or spin–orbit coupling. The free electrons' damping isn't calculated, but taken as 0.1 eV. The transitions between bands are smeared by 0.1 eV, and their lifetimes, which would smooth peaks and dips, are left out.", "A reflectance is a flat surface's at normal incidence, and the colour is that of its mirror reflection in daylight. They and ε are means over polarisations. The film is free-standing and has that mean ε, and the sunlight is AM1.5G. The sphere is far smaller than the wavelength, and a value for a range is a mean over photon energy.", "These are the figures of the magnetic order that is given, and can change much with that order. The plasma energy and colour can be far off if the moments are false. Correlation, which makes the electrons of a narrow f band heavier, is left out, so the real plasma energies are probably lower. r²SCAN misplaces the f levels of Pu, so the transitions from or to them are unreliable.", "The lowest plasmon is taken as the first energy at which ε₁ rises through zero with an ε₂ under 2, or under 5 if that zero is sharp. The strongest peak of energy loss can lie far higher. Over 8 eV ε₁ often grazes zero, so the plasmon can be many eV wide, and another zero could have counted. Its energy hasn't been tested against measurement.", "The remaining notes are on the crystal's structure and ground state.", "A partly filled 5f shell has several states in r²SCAN, and a calculation can end in one that is up to 0.1 eV per atom above the lowest, with another gap and another ranking of the magnetic orders. In our tests, r²SCAN's volumes for metals with moments on plutonium ran from 6% too small to 10% too large.", "The ground state's moments on plutonium are the spins alone, without the orbital moments that spin–orbit coupling brings. The real moments on plutonium, and their order, may be quite different, and in many such metals they vanish.", "DFT can miss strong correlation in the 5f bands of plutonium, so the real states at the Fermi level may be quite different.", "r²SCAN can give a metal moments that are too large, or that the real one lacks, and can choose the wrong order."], "caution": "The crystal's structure or ground state is in some doubt; see the notes after the results.", "values": {"unscreened_plasma_energy_of_free_electrons_eV": 1.56, "least_unscreened_plasma_energy_over_polarisations_eV": 0.75, "polarisation_of_plasmon_and_onset": "along c", "lowest_plasmon_eV": 14.26, "interband_onset_eV": null, "reflectance_percent": {"450 nm": 49, "550 nm": 50, "633 nm": 50, "650 nm": 50}, "permittivity_at_633_nm": {"ε1": 6.2, "ε2": 20}, "interband_ε2": {"0.5 eV": 29, "0.75 eV": 30, "1 eV": 28, "1.25 eV": 28, "1.5 eV": 25, "2 eV": 20, "3 eV": 15, "5 eV": 8.3}, "colour_CIELAB": {"L*": 76, "a*": -1, "b*": 0, "C*": 1}, "sunlight_absorbed_by_an_opaque_piece_percent": 48, "daylight_through_a_10_nm_film_percent": 22, "width_of_hyperbolic_range_eV": 0.0, "absorption_of_a_small_sphere_in_water_um2_per_um3": {"400 to 700 nm": 13, "700 to 1350 nm": 4.3}, "mean_interband_ε2_from_800_to_2500_nm": 28}, "structure": {"cell": {"a": 11.579, "c": 5.569}, "sites": [["Pu", "4b", 0, 0.5, 0.25], ["Pu", "16k", 0.0851, 0.2147, 0], ["Si", "4a", 0, 0, 0.25], ["Si", "8h", 0.1587, 0.6587, 0]], "relaxed_in": "r²SCAN", "starting_structure": "a measured one from the Crystallography Open Database"}, "ground_state": {"method": "r²SCAN", "program": "dft", "energy_above_hull_meV_per_atom": 0, "magnetic_order": "ferromagnetic"}, "notes_on_the_results": {"notes": ["The free electrons' plasma energy is 1.56 eV (0.8 across c and 2.5 along c). The plasmon is given for light polarised along c, where the crystal conducts best. That polarisation's ε₁ first rises through zero at 0.42 eV, but with an ε₂ of 32 that is too damped to count as a plasmon. The lowest zero that is sharp, or has little loss, is the plasmon at 14.26 eV.", "For light polarised along c, the ε₂ of the transitions between bands is already over 1 at 0.3 eV, the lowest energy that is looked at, so no onset is given. A clear window, in which it stays under 1 just above the plasmon, is looked for only where the plasmon lies under 5 eV.", "At 633 nm, depending on the polarisation, it reflects 47% across c and 55% along c, a contrast of 8 points.", "The absorption of a small sphere of it in water has no strong, clear peak between 0.5 and 5 eV, but rises to 55 μm² per μm³ by 5 eV. The sphere's plasmon needs ε₁ near −3.5 and a small ε₂.", "From 4.53 eV to 5.80 eV, ε₁ is negative for one polarisation and positive for another, and that is the widest of several such stretches. But to count as hyperbolic it has to be larger in size than ε₂ in both, and no such range is 0.05 eV wide. Within that stretch it comes nearest at 5.40 eV, where ε is 0.82 + 7.6i across c and −1.2 + 8.5i along c.", "The remaining notes are on the crystal's structure and ground state.", "Its volume ends 5% larger than in the measured structure from which it began, which is beyond the usual error.", "Learned potentials relaxed some other structures of this formula and put them higher, and DFT didn't calculate them, so one may still be lower.", "Spin–orbit coupling takes the ground state's density of states at the Fermi level from 1.06 to 1.65 per eV per atom. So large a change may come from a sharp peak, and is then unreliable."]}, "run_times": {"this_property": ["r²SCAN single point with independent-particle optics (16 atoms, 320 k-points, 225 empty bands, spin-polarised): 4.4 h on 16 vCPUs (AMD EPYC)."]}}